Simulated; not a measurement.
{"material": "amorphous Si₉₀B₁₀ oxynitride with 5% N", "nominal_atomic_percent": {"B": 3.45, "N": 3.28, "O": 62.27, "Si": 31.01}, "how_its_cells_were_made": "The learned potential PET-MAD-S 1.6 cooled 6 melts of about 100 atoms (starting temperature 4400 to 4500 K) at 120 K/ps, with its pressure corrected to DFT's, to 45% of their starting temperature, and then to 300 K in a few ps. VASP, in r²SCAN+rVV10 without spin, then relaxed each glass's atoms and volume at 0 K. Springs kept the hot anions from pairing. So fast a quench leaves more disorder than a real glass has, and the composition may really crystallise or unmix.", "caution": "Some of these results are doubtful; see the notes after them.", "cell": "Number 1 of 6. One cell's values scatter about the glass's.", "atoms_in_the_cell": {"B": 3, "N": 3, "O": 62, "Si": 31}, "structure": {"method": "A learned potential's quench, last relaxed in r²SCAN+rVV10 by our DFT code.", "cubic_cell_side_angstrom": 11.181, "positions_angstrom": {"B": [[4.69, 7.98, 1.86], [5.71, 3.34, 0.38], [7.6, 0.67, 7.27]], "N": [[8.23, 4.85, 3.68], [6.56, 11.07, 7.75], [3.81, 4.38, 6.5]], "O": [[1.41, 7.23, 3.8], [0.89, 10.97, 1.4], [5.72, 7.04, 1.89], [3.35, 6.29, 0.2], [5.38, 4.43, 4.24], [2.98, 2.75, 8.51], [0.67, 5.97, 0.03], [3.07, 8.46, 5.46], [5.58, 6.49, 6.84], [0.51, 3.85, 9.01], [9.93, 7.76, 10.55], [3.59, 6.13, 4.53], [2.04, 4.88, 2.0], [7.65, 7.11, 5.29], [3.79, 8.13, 2.88], [9.29, 3.83, 10.24], [7.97, 6.02, 7.71], [11.15, 4.23, 3.41], [5.43, 3.92, 8.23], [9.35, 3.59, 1.6], [9.63, 5.52, 5.79], [5.88, 6.75, 10.49], [1.74, 0.19, 3.84], [7.64, 8.21, 0.59], [0.1, 7.93, 1.66], [9.93, 0.64, 2.53], [9.57, 9.85, 0.83], [8.19, 9.66, 9.64], [7.06, 3.12, 0.34], [3.98, 10.35, 6.97], [10.36, 1.68, 8.78], [10.55, 0.38, 5.09], [7.11, 8.51, 7.53], [2.65, 3.69, 4.16], [5.54, 9.33, 9.53], [2.4, 4.0, 10.76], [5.65, 0.11, 5.13], [3.13, 10.14, 10.14], [9.38, 2.52, 4.13], [8.4, 1.38, 6.7], [10.28, 0.89, 11.1], [9.42, 3.77, 7.68], [3.37, 0.55, 1.86], [7.83, 5.58, 0.67], [1.39, 2.29, 2.31], [4.58, 8.84, 0.8], [4.02, 5.92, 8.9], [2.19, 8.83, 8.06], [7.34, 4.12, 6.05], [4.92, 2.48, 1.09], [1.42, 1.66, 10.2], [1.37, 10.29, 6.14], [9.87, 7.11, 3.69], [5.23, 0.08, 0.07], [5.11, 4.38, 10.95], [8.04, 0.15, 4.15], [1.3, 8.35, 10.51], [4.71, 1.69, 6.88], [6.74, 2.39, 4.08], [5.91, 0.45, 2.57], [0.57, 10.56, 9.33], [0.0, 9.37, 3.93]], "Si": [[4.87, 0.9, 1.41], [1.85, 0.73, 2.33], [8.83, 6.23, 4.56], [6.8, 6.84, 0.65], [4.6, 9.86, 10.74], [6.57, 0.8, 3.99], [8.83, 8.9, 10.95], [2.66, 9.46, 6.64], [10.16, 3.29, 8.98], [8.38, 4.06, 0.39], [0.63, 10.63, 4.75], [9.45, 0.92, 4.04], [0.18, 7.51, 0.1], [1.83, 3.09, 9.58], [6.91, 3.95, 4.49], [4.21, 3.05, 7.53], [6.87, 9.61, 8.68], [1.49, 3.76, 3.01], [5.19, 0.17, 6.68], [3.86, 4.6, 4.82], [1.8, 9.49, 9.5], [0.04, 7.9, 3.27], [8.6, 4.8, 6.83], [9.57, 3.81, 3.19], [7.09, 7.07, 6.83], [4.78, 5.32, 7.59], [10.46, 11.14, 1.21], [4.58, 5.8, 10.42], [2.08, 5.3, 0.46], [0.08, 0.84, 9.82], [2.97, 7.52, 4.14]]}}, "density": {"method": "The volume that VASP's r²SCAN+rVV10 gave after the learned potential's quench.", "known_error": "It was 4% from the measured density (root mean square) in 45 oxide glasses and dense films.", "g_per_cm3": 2.3}, "thermal_conductivity": {"method": "Calculated by the harmonic theory of Allen and Feldman, in r²SCAN+rVV10 without spin, by our plane-wave PAW DFT code. That relaxed the cell's atoms again at its volume, to 0.003 eV/Å, and found its force constants by perturbation theory, at 500 eV and Γ. They were interpolated to 4×4×4 wavevectors, with the long-ranged forces of the Born charges. A mode's diffusivity sums its couplings to the others by the heat flux, and we gave that sum's delta function a Gaussian's standard deviation of 1.5 meV, which is four spacings of the lower half of the modes. The modes have Bose–Einstein statistics, and the structure is frozen at every temperature. Anharmonicity, the long free paths of sound waves, any electrons' heat and a film's interfaces are left out.", "known_error": "It usually reads low, and it failed its check on films. For about 55 bulk oxide glasses at room temperature, it gave a median 0.8 of the measured value, and 0.65 to 1.1 for eight in ten. About a quarter of those were measured as diffusivities, which we multiplied by our own heat capacities. For 19 oxide and nitride films the median was 0.8 too, but that range was 0.5 to 1.6, and it predicted the changes between one laboratory's films no better than assuming none. In–Zn and In–Ga–Zn oxides read 0.45 to 0.75, and no oxide of Hf or Zr could be checked. Other temperatures are nearly unchecked, and the cold values can be much lower still, as Si₃N₄'s was at 100 K.", "at_300_k_w_per_m_k": 1.03, "along_x_y_and_z_at_300_k_w_per_m_k": [1.17, 0.928, 1.01], "by_temperature_w_per_m_k": {"100 K": 0.506, "150 K": 0.712, "200 K": 0.855, "250 K": 0.957, "300 K": 1.03, "400 K": 1.14, "500 K": 1.21, "600 K": 1.25}}, "dielectric_response": {"method": "Perturbation theory in r²SCAN+rVV10 by our DFT code, on a shifted 2×2×2 mesh, with the ions' part from the harmonic modes at Γ. One soft mode can dominate that part in a cell.", "known_error": "These weren't themselves checked against measurements. In 356 oxide cells both constants were a median 2% above those of a method in VASP, whose static constant erred by about 25% against measured oxides. That one was 1.6 to 1.8 times too high for five of nine films with much La or Zr, and only 0.4 to 0.6 of the four highest measured constants, those of Nb₂O₅, SrTa₂O₆, LaLuO₃ and a bismuth borate.", "electronic_dielectric_constant": 2.25, "static_dielectric_constant": 4.12, "mean_born_charges_e": {"B": 2.0, "N": -1.83, "O": -1.64, "Si": 3.26}}, "notes_on_the_results": {"caution": ["In this cell, as last relaxed in r²SCAN+rVV10 by our DFT code, boron has only two neighbours within 2 Å at 1 of 3 sites. The learned potential's fast quench often leaves such atoms, which a real glass needn't have. In r²SCAN+rVV10, cells with them typically have a harmonic mode at 1,800 to 2,100 cm⁻¹, which cells without them lack."]}, "run_times": ["r²SCAN+rVV10 relaxation, perturbation theory with a field and Allen–Feldman sums in our DFT code (99 atoms): 402 s on 16 vCPUs (AMD EPYC)."]}